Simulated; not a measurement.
{"formula": "SrBiBS4", "space_group": "P2_1/m", "property": "electric field gradients and quadrupole couplings", "method": {"name": "r²SCAN", "program": "dft", "known_error": "In our tests on 74 crystals, 83 quadrupole couplings of various elements lay typically 10% from the measured ones, and within 25% four times in five, though small ones can be far off."}, "notes": ["The gradients are for atoms at rest. Vzz is the tensor's principal value of largest size. A coupling is the size of eQVzz/h, for the isotope's tabulated quadrupole moment Q (Stone, IAEA, INDC(NDS)-0833, 2021, and for Bi arXiv:2503.19488). A site's number counts its element's sites in the structure's order. The gradients are calculated with harder PAW data than usual, which can change the gradients at elements other than Bi by about a tenth.", "Spin–orbit coupling is left out, which can move the gradients at and beside Bi. In our tests it moved some heavy elements' by next to nothing, and Bi's in Bi₂Se₃ by over half.", "The remaining notes are on the crystal's structure and ground state.", "Without spin–orbit coupling, the gap in r²SCAN of a compound of Pb, Bi or Po can be far wider than the real one, as it is in PbTe and Bi₂Te₃.", "With spin–orbit coupling a gap in r²SCAN is usually too narrow, so it needn't be nearer the real one than the gap without."], "caution": "Some of these results are doubtful; see the notes after them.", "structure": {"cell": {"a": 6.342, "b": 6.348, "c": 8.016, "beta": 107.9}, "sites": [["Sr", "2e", 0.2142, 0.25, 0.4311], ["Bi", "2e", 0.2631, 0.25, 0.9578], ["B", "2e", 0.7151, 0.25, 0.8028], ["S", "2e", 0.89, 0.25, 0.0527], ["S", "2e", 0.9069, 0.25, 0.6513], ["S", "4f", 0.4772, 0.5106, 0.2465]], "relaxed_in": "r²SCAN", "starting_structure": "a calculated one from the Alexandria database"}, "values": {"sites": {"Sr": {"Vzz_1e21_V_per_m2": 2.67, "asymmetry": 0.42, "isotope": "87Sr", "quadrupole_coupling_size_MHz": 19.7, "highest_NQR_line_MHz": 3.24}, "Bi": {"Vzz_1e21_V_per_m2": 25.6, "asymmetry": 0.05, "Vzz_axis": "along b", "isotope": "209Bi", "quadrupole_coupling_size_MHz": 261, "highest_NQR_line_MHz": 43.5}, "B": {"Vzz_1e21_V_per_m2": 0.44, "asymmetry": 0.9, "isotope": "11B", "quadrupole_coupling_size_MHz": 0.433, "highest_NQR_line_MHz": 0.244}, "S1": {"Vzz_1e21_V_per_m2": -7.64, "asymmetry": 0.66, "isotope": "33S", "quadrupole_coupling_size_MHz": 12.8, "highest_NQR_line_MHz": 6.86}, "S2": {"Vzz_1e21_V_per_m2": 7.73, "asymmetry": 0.84, "isotope": "33S", "quadrupole_coupling_size_MHz": 13.0, "highest_NQR_line_MHz": 7.2}, "S3": {"Vzz_1e21_V_per_m2": 6.38, "asymmetry": 0.59, "isotope": "33S", "quadrupole_coupling_size_MHz": 10.7, "highest_NQR_line_MHz": 5.66}}}, "ground_state": {"method": "r²SCAN", "program": "dft", "energy_above_hull_meV_per_atom": 40, "magnetic_order": "none"}, "notes_on_the_results": {"notes": ["By Löwdin's projections, Bi's p orbital along the axis of Vzz holds 0.66 electrons, and the two across it 0.70 each on average. These counts move charge from anions to cations, so they compare only between sites with like neighbours, and to about 0.03 electron. In our tests an imbalance of under 0.2 electron followed the gradient poorly.", "Where the asymmetry is near 1, Vzz's sign and axis say little."]}, "run_times": {"this_property": ["r²SCAN single point with electric field gradients (14 atoms, 120 k-points, 800 eV cutoff): 49 s on 4 vCPUs (AMD EPYC).", "r²SCAN single point (14 atoms, 120 k-points): 24 s on 4 vCPUs (AMD EPYC).", "Together these used 4.9 vCPU-minutes."]}}